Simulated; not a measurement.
{"reaction": "ZrEt4 + H2S → ZrEt3(SH) + C2H6", "what": "Exchange of Et in tetraethylzirconium with H2S, in the gas", "ligands": {"Et": "ethyl", "SH": "sulfanyl"}, "about": "Each species is calculated as one uncharged molecule in vacuum, in its lowest form found, whatever its form in a real solid, liquid or vapour. Molecules are chosen to fill series, and some have never been made.", "series": ["Exchange of Et in MEt4 with H2S, in the gas", "Exchange of X in ZrX4 with H2S, in the gas", "Exchange of Et in ZrEt4 with a co-reactant, in the gas"], "method": {"program": "The DFT code, in Gaussian basis sets, with all electrons and scalar relativity (X2C).", "structures": "Shapes, conformers and spins were searched with the learned potential OrbMol-v2. The lowest few of each spin were then relaxed in PBE0-D3(BJ), which also gave the harmonic vibrations. That used x2c-TZVPPall on C and H, and the energies' basis on other atoms.", "energies": "Single points on those structures, each with a search for lower electronic states, in x2c-TZVPPall (quadruple zeta from K on) with added diffuse functions, and with no counterpoise correction. Open shells are unrestricted, and so is a singlet where that lowers it. Each species has the spin that is lowest in ωB97M-V, which is the main method. ωB97M(2) is a double hybrid.", "CCSD(T)": "On restricted Hartree–Fock orbitals, in x2c-TZVPPall, plus MP2's change on going to x2c-QZVPPall with added diffuse functions. Hf to Hg instead have cc-pwCVTZ-PP and cc-pwCVQZ-PP, with core potentials. The valence is correlated, with any shells just under it, and the rest is frozen. It isn't extrapolated to a complete basis.", "thermal_terms": "An ideal gas at 1 bar, of rigid rotors with PBE0-D3(BJ)'s unscaled harmonic vibrations. The entropy of modes under about 100 cm⁻¹ is damped by Grimme's formula. Only one conformer counts, so entropies and free energies of floppy molecules are rough. All the methods share these terms, and the spin–orbit shift.", "charges_and_bond_orders": "Intrinsic charges and spin populations come from the DFT code's own form of intrinsic atomic orbitals, and bond orders are Wiberg–Mayer indices in similar orbitals.", "spin_orbit_coupling": "Its shift is that of self-consistent two-component PBE0, in a triple-zeta basis with spin–orbit core potentials on heavy atoms. A light degenerate radical has its first-order lowering instead, and a free F, Cl or Br atom has its hydride's shift plus that lowering (an atom's from the DFT code's built-in PBE atom)."}, "check_against_measurements": "This reaction counts as unchecked, as the check had too few cases like it. On 30 measured exchange enthalpies (nearly all the mean, per ligand, of replacing all of a centre's halides, methyls or hydrides with HF or water), ωB97M-V is off by a mean of 5 kJ/mol (11%), and passes the marks that were set beforehand.", "check_of_the_search": "Of 139 random reactions that were searched again, with 2.5 times the effort and other random starts, 0 of 263 species and 2 of 32 saddles came out over 4 kJ/mol lower. The largest fall in a barrier was 41 kJ/mol (13%). The reaction enthalpies moved by a mean of 0.1 kJ/mol (0.04%). That leaves out 1 whose repeat hadn't ended.", "products_less_reactants": {"enthalpy_at_298_K_kJ_per_mol": {"ωB97M-V": -156.2, "PBE0-D3(BJ)": -156.4, "r²SCAN-D4": -160.5, "ωB97M(2)": -161.3, "CCSD(T)": -158.0}, "agreement": "The 5 values agree on its sign. They span 5 kJ/mol, or 3% of ωB97M-V's.", "its_parts_kJ_per_mol": {"ωB97M-V electronic energy": -167.5, "spin–orbit shift": 0.0, "PBE0-D3(BJ) zero-point energy": 14.2, "heating to 298 K": -2.9}, "PBE0-D3(BJ)_entropy_at_298_K_J_per_mol_K": -11, "ωB97M-V_Gibbs_energy_at_1_bar_kJ_per_mol": {"298 K": -153, "500 K": -152, "700 K": -152}, "D3(BJ)_dispersion's_part_of_PBE0's_value_kJ_per_mol": 1.4}, "barrier": {"path": "One step, in the reactant's spin, in which one molecule of the co-reactant binds to the centre, and passes a hydrogen to the leaving ligand's donor atom. No other mechanism was searched, and one may be faster. Any complex of the two reactants isn't calculated here. Where a Lewis acid meets a base such as NH3 or H2O, the barrier from their complex can be higher by 100 kJ/mol or more.", "search": "It's the lowest found in 40 tries with the learned potential OrbMol-v2, refined in PBE0-D3(BJ). Only the potential's own saddle, which lies close by, was followed downhill to both sides.", "check_against_measurements": "This kind of step is unchecked, as the check had no such case. A check on 9 measured activation energies (of β-hydride elimination from alkyls of B, Al and Ga, and of the decay of SiH4, Si2H6 and GeH4) missed its marks, as only 5 gave a saddle in PBE0. With ωB97M-V added for such saddles, 9 of the same cases give one, and ωB97M-V is off by a mean of 10 kJ/mol (6.3%), and most on Si2H6, whose saddle lies under its products. Its changes between like molecules are 83% off, and too few are clear for a verdict.", "from_the_separate_reactants_to_the_saddle_without_tunnelling": {"enthalpy_at_298_K_kJ_per_mol": {"ωB97M-V": 2.5, "PBE0-D3(BJ)": -6.8, "r²SCAN-D4": -8.5, "ωB97M(2)": 1.1, "CCSD(T)": 0.8}, "agreement": "The 5 values leave its sign open, as at least one is within 4 kJ/mol of zero. They span 11 kJ/mol.", "its_parts_kJ_per_mol": {"ωB97M-V electronic energy": 2.4, "spin–orbit shift": 0.1, "PBE0-D3(BJ) zero-point energy": 5.9, "heating to 298 K": -5.9}, "PBE0-D3(BJ)_entropy_at_298_K_J_per_mol_K": -184, "ωB97M-V_Gibbs_energy_at_1_bar_kJ_per_mol": {"298 K": 57, "500 K": 93, "700 K": 128}, "D3(BJ)_dispersion's_part_of_PBE0's_value_kJ_per_mol": -21.2}, "saddle_in_PBE0-D3(BJ)": {"imaginary_wavenumber_cm⁻¹": 356, "breaking": [{"bond": "S–H", "length_Å": 1.468, "order": 0.69}, {"bond": "Zr–C", "length_Å": 2.359, "order": 0.58}], "forming": [{"bond": "C–H", "length_Å": 1.705, "order": 0.19}, {"bond": "Zr–S", "length_Å": 2.882, "order": 0.28}], "moving_hydrogen's_intrinsic_charge_e": 0.14, "centre's_intrinsic_charge_e": 1.38, "atoms_Å": "Zr 0.000 0.000 0.000; C -2.321 0.407 1.337; C -1.905 1.143 0.065; H -3.199 -0.223 1.197; H -1.549 -0.304 1.728; H -2.495 1.074 2.183; H -1.797 2.217 0.224; H -2.603 0.986 -0.757; C 1.413 -0.382 2.900; C 1.040 0.659 1.852; H 1.924 0.049 3.767; H 0.530 -0.902 3.281; H 2.073 -1.148 2.485; H 1.936 1.201 1.509; H 0.388 1.431 2.289; C -0.097 0.173 -3.117; C 0.558 1.038 -2.043; H -1.067 -0.221 -2.792; H -0.281 0.719 -4.047; H 0.524 -0.691 -3.371; H 1.496 1.466 -2.411; H -0.074 1.905 -1.813; C -0.355 -3.025 0.955; C -0.701 -2.100 -0.205; H -0.740 -4.041 0.818; H 0.727 -3.108 1.088; H -0.765 -2.662 1.903; H -1.790 -2.045 -0.350; H -0.295 -2.494 -1.147; S 2.524 -1.114 -0.833; H 1.739 -0.024 -1.424; H 3.249 -0.239 -0.120"}}, "rates": {"method": "Transition-state theory for this one path, with no tunnelling or recrossing, for a free precursor molecule in 100 Pa of the co-reactant. It's capped where the step or its reverse would outrun the collisions of hard spheres 5 Å across. Where the two bind by over about 90 kJ/mol, most of the precursor can be held as their complex, and reacts more slowly than this. It's the forward rate alone, in the high-pressure limit, so a small molecule at a reactor's pressure can be far slower, and a surface far faster. The rates aren't checked against measurements, and an error of 10 kJ/mol changes one 8-fold at 300 °C. The methods share their entropies, whose error can be tenfold too, and isn't in the spread.", "200 °C": {"log10_of_the_rate_per_s": {"ωB97M-V": 0.2, "PBE0-D3(BJ)": 1.3, "r²SCAN-D4": 1.4, "ωB97M(2)": 0.4, "CCSD(T)": 0.4}, "spread_across_methods_in_powers_of_ten": 1.2, "in_ωB97M-V": {"set_by": "the saddle", "ΔH_kJ_per_mol": 3, "log10_of_the_prefactor_of_exp(−ΔH/RT)_per_s": 0.5}}, "300 °C": {"log10_of_the_rate_per_s": {"ωB97M-V": 0.4, "PBE0-D3(BJ)": 1.3, "r²SCAN-D4": 1.4, "ωB97M(2)": 0.5, "CCSD(T)": 0.6}, "spread_across_methods_in_powers_of_ten": 1.0, "in_ωB97M-V": {"set_by": "the saddle", "ΔH_kJ_per_mol": 3, "log10_of_the_prefactor_of_exp(−ΔH/RT)_per_s": 0.7}}, "400 °C": {"log10_of_the_rate_per_s": {"ωB97M-V": 0.6, "PBE0-D3(BJ)": 1.3, "r²SCAN-D4": 1.4, "ωB97M(2)": 0.7, "CCSD(T)": 0.7}, "spread_across_methods_in_powers_of_ten": 0.8, "in_ωB97M-V": {"set_by": "the saddle", "ΔH_kJ_per_mol": 4, "log10_of_the_prefactor_of_exp(−ΔH/RT)_per_s": 0.9}}}, "species": [{"species": "ZrEt4", "name": "tetraethylzirconium", "formula": "C8H20Zr", "spin": "singlet", "starts_relaxed": {"by the learned potential": 32, "by DFT, until clearly higher": 3}, "in_PBE0-D3(BJ)": {"bonds_to_the_centre": [{"ligand": "Et", "count": 4, "distances_Å": {"Zr–C": 2.226}, "bond_order": 0.85, "relaxed_force_constant_N_per_m": 173, "ligand's_intrinsic_charge_e": -0.37}], "angles_degrees": {"C–Zr–C": [107, 110, 111]}, "centre's_charge_e": {"intrinsic": 1.46, "Bader": 2.18}, "dipole_moment_D": 0.13, "highest_filled_level_eV": -6.7, "orbital_gap_eV": 5.97, "zero_point_energy_kJ_per_mol": 660.4, "entropy_at_298_K_J_per_mol_K": 563, "strongest_harmonic_infrared_bands_[cm⁻¹,km/mol]": [[517, 74], [3014, 88], [3019, 99], [3072, 141], [3092, 122]], "atoms_Å": "Zr 0.000 0.000 0.000; C -2.932 0.388 1.115; C -2.007 0.963 0.045; H -3.157 -0.667 0.933; H -2.485 0.448 2.113; H -3.892 0.910 1.174; H -1.836 2.035 0.226; H -2.469 0.894 -0.949; C 0.646 1.942 2.470; C 1.296 0.909 1.552; H 1.312 2.277 3.271; H 0.340 2.834 1.917; H -0.253 1.549 2.954; H 1.650 0.045 2.138; H 2.192 1.325 1.071; C -0.077 0.450 -3.135; C 0.921 0.163 -2.014; H -0.560 1.422 -3.009; H 0.387 0.453 -4.127; H -0.877 -0.297 -3.167; H 1.425 -0.800 -2.189; H 1.719 0.918 -1.999; C -1.174 -2.732 -0.696; C -0.290 -2.166 0.416; H -1.453 -3.778 -0.529; H -2.114 -2.178 -0.797; H -0.676 -2.692 -1.669; H 0.658 -2.713 0.477; H -0.777 -2.279 1.394"}}, {"species": "H2S", "name": "hydrogen sulfide", "formula": "H2S", "smiles": "S", "spin": "singlet"}, {"species": "ZrEt3(SH)", "name": "triethyl(sulfanyl)zirconium", "formula": "C6H16SZr", "spin": "singlet", "starts_relaxed": {"by the learned potential": 36, "by DFT, until clearly higher": 3}, "in_PBE0-D3(BJ)": {"bonds_to_the_centre": [{"ligand": "Et", "count": 1, "distances_Å": {"Zr–C": 2.2}, "bond_order": 0.86, "relaxed_force_constant_N_per_m": 194, "ligand's_intrinsic_charge_e": -0.3}, {"ligand": "Et", "count": 2, "distances_Å": {"Zr–C": 2.219}, "bond_order": 0.86, "relaxed_force_constant_N_per_m": 176, "ligand's_intrinsic_charge_e": -0.35}, {"ligand": "SH", "count": 1, "distances_Å": {"Zr–S": 2.461}, "bond_order": 1.01, "relaxed_force_constant_N_per_m": 164, "ligand's_intrinsic_charge_e": -0.35}], "angles_degrees": {"C–Zr–C": [109, 110], "C–Zr–S": [107, 108, 113]}, "centre's_charge_e": {"intrinsic": 1.34, "Bader": 2.16}, "dipole_moment_D": 2.71, "highest_filled_level_eV": -6.83, "orbital_gap_eV": 5.65, "zero_point_energy_kJ_per_mol": 518.4, "entropy_at_298_K_J_per_mol_K": 531, "strongest_harmonic_infrared_bands_[cm⁻¹,km/mol]": [[434, 53], [531, 51], [3021, 89], [3077, 77], [3096, 61]], "atoms_Å": "Zr 0.000 0.000 0.000; C -2.398 -0.449 1.237; C -2.174 -0.215 -0.257; H -3.266 0.079 1.637; H -2.502 -1.507 1.476; H -1.558 -0.087 1.874; H -2.612 0.731 -0.590; H -2.577 -1.019 -0.873; C 0.167 -3.104 0.367; C 0.790 -1.839 0.957; H 0.372 -3.186 -0.704; H -0.920 -3.124 0.488; H 0.549 -4.018 0.833; H 0.611 -1.785 2.040; H 1.879 -1.855 0.826; C -0.625 2.832 1.370; C 0.454 1.758 1.269; H -0.885 3.234 0.386; H -1.547 2.443 1.810; H -0.317 3.683 1.985; H 1.379 2.184 0.855; H 0.722 1.376 2.266; S 1.184 0.260 -2.142; H 0.047 -0.173 -2.728"}}, {"species": "C2H6", "name": "ethane", "formula": "C2H6", "smiles": "CC", "spin": "singlet"}], "run_times": ["search over shapes, conformers and spins, with the learned potential OrbMol-v2, 4 runs (3 to 29 atoms): 12 to 214 s each on 4 vCPUs (AMD EPYC, Intel Xeon).", "PBE0-D3(BJ) relaxations and vibrations, in the DFT code (29 atoms): 427 s on 16 vCPUs (AMD EPYC).", "single points in four functionals, with PBE0's charges and bond orders, in the DFT code, 2 runs (29 to 32 atoms): 146 to 164 s each on 16 vCPUs (AMD EPYC).", "PBE0-D3(BJ) relaxations and vibrations, in the DFT code, 2 runs (3 to 8 atoms): 8 to 12 s each on 4 vCPUs (AMD EPYC).", "single points in four functionals, with PBE0's charges and bond orders, in the DFT code, 2 runs (3 to 8 atoms): 10 to 19 s each on 4 vCPUs (AMD EPYC).", "PBE0-D3(BJ) relaxations and vibrations, in the DFT code (24 atoms): 526 s on 8 vCPUs (AMD EPYC).", "single points in four functionals, with PBE0's charges and bond orders, in the DFT code (24 atoms): 181 s on 8 vCPUs (AMD EPYC).", "PBE0 single points without and with spin–orbit coupling, in the DFT code, 3 runs (24 to 32 atoms): 23 to 56 s each on 8 vCPUs (AMD EPYC).", "CCSD(T) in a triple-zeta basis, and MP2 in a quadruple-zeta one, in the DFT code (29 atoms): 37 s on one H100.", "PBE0 single points without and with spin–orbit coupling, in the DFT code, 2 runs (3 to 8 atoms): 3 to 5 s each on 4 vCPUs (AMD EPYC).", "CCSD(T) in a triple-zeta basis, and MP2 in a quadruple-zeta one, in the DFT code, 2 runs (3 to 8 atoms): 7 to 8 s each on 4 vCPUs (AMD EPYC).", "CCSD(T) in a triple-zeta basis, and MP2 in a quadruple-zeta one, in the DFT code (24 atoms): 487 s on 32 vCPUs (AMD EPYC).", "search for the saddle point, with the learned potential OrbMol-v2 (32 atoms): 1,136 s on 4 vCPUs (AMD EPYC).", "PBE0-D3(BJ) saddle search and vibrations, in the DFT code (32 atoms): 168 s on 16 vCPUs (AMD EPYC).", "CCSD(T) in a triple-zeta basis, and MP2 in a quadruple-zeta one, in the DFT code (32 atoms): 56 s on one H200."]}